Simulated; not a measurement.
{"material": "amorphous Hf₅₁La₃₇Ti₁₂ oxide", "nominal_atomic_percent": {"Hf": 18.12, "La": 13.14, "O": 64.48, "Ti": 4.26}, "how_its_cells_were_made": "The learned potential PET-MAD-S 1.6 cooled 6 melts of about 101 atoms (starting temperature 4300 to 4500 K) at 96 to 290 K/ps, with its pressure corrected to DFT's, to 45% of their starting temperature, and then to 300 K in a few ps. VASP, in r²SCAN+rVV10 without spin, then relaxed each glass's atoms and volume at 0 K. Springs kept the hot anions from pairing. So fast a quench leaves more disorder than a real glass has, and the composition may really crystallise or unmix.", "cell": "Number 1 of 6. One cell's values scatter about the glass's.", "atoms_in_the_cell": {"Hf": 18, "La": 14, "O": 65, "Ti": 4}, "structure": {"method": "A learned potential's quench, last relaxed in r²SCAN+rVV10 by our DFT code.", "cubic_cell_side_angstrom": 11.186, "positions_angstrom": {"Hf": [[0.47, 4.79, 8.72], [3.59, 7.33, 4.61], [7.14, 4.25, 1.85], [4.17, 1.09, 6.92], [6.12, 1.05, 0.95], [6.15, 7.33, 1.61], [1.82, 1.87, 9.11], [6.49, 9.84, 6.68], [1.43, 4.93, 2.84], [10.62, 5.73, 0.4], [9.16, 9.56, 4.29], [0.99, 3.14, 6.05], [9.13, 2.76, 10.72], [9.13, 3.9, 6.85], [0.35, 0.25, 0.23], [2.95, 1.27, 1.67], [9.48, 5.41, 3.67], [3.99, 3.39, 4.04]], "La": [[2.34, 8.08, 1.39], [3.63, 4.33, 0.05], [6.82, 6.76, 5.27], [3.95, 4.73, 7.46], [1.5, 10.61, 4.37], [4.21, 10.11, 10.5], [2.63, 9.07, 7.67], [5.14, 10.23, 3.61], [7.05, 2.02, 4.65], [10.3, 0.19, 7.22], [11.02, 7.16, 6.2], [7.06, 5.37, 9.71], [7.98, 9.33, 9.79], [10.32, 1.96, 3.23]], "O": [[6.24, 7.62, 9.85], [0.99, 0.87, 2.42], [3.03, 9.09, 3.5], [7.95, 10.82, 7.67], [10.29, 9.82, 10.93], [4.57, 8.22, 0.77], [8.15, 3.4, 8.77], [10.38, 3.74, 5.21], [8.47, 3.48, 3.15], [10.75, 4.35, 2.24], [7.34, 8.21, 7.47], [7.22, 9.32, 4.83], [10.72, 3.99, 10.36], [0.21, 5.99, 4.14], [9.34, 7.42, 10.56], [5.65, 0.23, 5.67], [4.81, 2.75, 5.77], [2.87, 3.46, 2.18], [9.15, 7.31, 4.73], [7.69, 8.57, 1.24], [10.7, 9.61, 5.54], [2.23, 3.92, 9.33], [4.31, 5.41, 5.03], [5.06, 4.37, 9.46], [5.7, 3.37, 2.99], [2.61, 2.43, 7.16], [5.09, 9.61, 8.21], [1.48, 5.53, 0.88], [2.03, 7.89, 5.77], [7.4, 5.95, 2.91], [6.05, 5.96, 7.5], [0.2, 7.78, 0.71], [2.99, 10.84, 6.13], [9.93, 5.49, 7.71], [5.84, 5.5, 0.77], [6.76, 0.64, 2.78], [3.22, 0.49, 8.78], [0.44, 6.48, 9.72], [3.58, 1.32, 3.64], [6.43, 10.85, 10.78], [2.78, 6.4, 3.01], [4.93, 8.26, 6.01], [9.66, 6.69, 2.02], [4.47, 2.12, 0.47], [8.71, 1.05, 9.65], [9.04, 0.36, 4.47], [8.63, 4.72, 0.36], [1.92, 8.81, 10.01], [3.73, 7.08, 8.32], [0.44, 1.26, 5.5], [8.01, 4.71, 5.49], [10.13, 9.54, 2.57], [5.38, 7.71, 3.4], [2.12, 10.56, 0.78], [11.1, 2.86, 7.84], [8.44, 1.95, 6.69], [11.08, 8.91, 8.18], [7.29, 2.64, 0.47], [5.78, 1.44, 8.18], [0.36, 0.53, 9.34], [4.49, 11.06, 1.53], [10.08, 1.56, 0.82], [1.4, 5.05, 6.93], [2.01, 3.75, 4.47], [1.78, 1.84, 11.12]], "Ti": [[9.6, 8.36, 1.21], [7.55, 1.55, 8.3], [5.48, 7.59, 8.17], [0.15, 8.35, 9.92]]}}, "density": {"method": "The volume that VASP's r²SCAN+rVV10 gave after the learned potential's quench.", "known_error": "It was 4% from the measured density (root mean square) in 45 oxide glasses and dense films.", "g_per_cm3": 7.58}, "thermal_conductivity": {"method": "Calculated by the harmonic theory of Allen and Feldman, in r²SCAN+rVV10 without spin, by our plane-wave PAW DFT code. That relaxed the cell's atoms again at its volume, to 0.003 eV/Å, and found its force constants by perturbation theory, at 500 eV and Γ. They were interpolated to 4×4×4 wavevectors, with the long-ranged forces of the Born charges. A mode's diffusivity sums its couplings to the others by the heat flux, and we gave that sum's delta function a Gaussian's standard deviation of 0.99 meV, which is four spacings of the lower half of the modes. The modes have Bose–Einstein statistics, and the structure is frozen at every temperature. Anharmonicity, the long free paths of sound waves, any electrons' heat and a film's interfaces are left out.", "known_error": "It usually reads low, and it failed its check on films. For about 55 bulk oxide glasses at room temperature, it gave a median 0.8 of the measured value, and 0.65 to 1.1 for eight in ten. About a quarter of those were measured as diffusivities, which we multiplied by our own heat capacities. For 19 oxide and nitride films the median was 0.8 too, but that range was 0.5 to 1.6, and it predicted the changes between one laboratory's films no better than assuming none. In–Zn and In–Ga–Zn oxides read 0.45 to 0.75, and no oxide of Hf or Zr could be checked. Other temperatures are nearly unchecked, and the cold values can be much lower still, as Si₃N₄'s was at 100 K.", "at_300_k_w_per_m_k": 0.787, "along_x_y_and_z_at_300_k_w_per_m_k": [0.828, 0.756, 0.778], "by_temperature_w_per_m_k": {"100 K": 0.415, "150 K": 0.559, "200 K": 0.663, "250 K": 0.736, "300 K": 0.787, "400 K": 0.849, "500 K": 0.883, "600 K": 0.903}}, "dielectric_response": {"method": "Perturbation theory in r²SCAN+rVV10 by our DFT code, on a shifted 2×2×2 mesh, with the ions' part from the harmonic modes at Γ. One soft mode can dominate that part in a cell.", "known_error": "These weren't themselves checked against measurements. In 356 oxide cells both constants were a median 2% above those of a method in VASP, whose static constant erred by about 25% against measured oxides. That one was 1.6 to 1.8 times too high for five of nine films with much La or Zr, and only 0.4 to 0.6 of the four highest measured constants, those of Nb₂O₅, SrTa₂O₆, LaLuO₃ and a bismuth borate.", "electronic_dielectric_constant": 4.36, "static_dielectric_constant": 26.1, "mean_born_charges_e": {"Hf": 4.89, "La": 4.26, "O": -2.55, "Ti": 4.47}}, "notes_on_the_results": {"remarks": ["1 of the 6 melts showed Bragg peaks at first, and ended amorphous only when cooled again, faster."]}, "run_times": ["r²SCAN+rVV10 relaxation, perturbation theory with a field and Allen–Feldman sums in our DFT code (101 atoms): 891 s on 16 vCPUs (AMD EPYC)."]}